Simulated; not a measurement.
{"formula": "Ba2CaCuNi2F14", "space_group": "C2/c", "property": "altermagnetism and spin splitting", "method": {"name": "r²SCAN+U (U = 3 eV on Cu and 2.4 eV on Ni)", "program": "dft", "known_error": "Its classing of a given order agreed with a second analysis for all 137 antiferromagnets in our tests, and r²SCAN overstated the largest splitting by 40% in the one metal that we set against photoemission (Yang et al., arXiv:2405.12575)."}, "notes": ["These values belong to the calculated collinear order, which may well not be the real one, and another order would have others.", "The remaining notes are on the crystal's structure and ground state.", "In our tests on five chlorides and bromides, the gap in r²SCAN with a U was up to 1.5 eV too narrow. We have tested no fluoride, whose gap may be several eV too narrow.", "r²SCAN+U can choose the wrong magnetic order, or give one to a crystal that really has none.", "Where Cu is beyond divalent, the gap and the moments can be false: r²SCAN with a U gave both to LaCuO₃, whose films are paramagnetic metals (Wang et al., arXiv:2504.07369, 2025)."], "caution": "The crystal's structure or ground state is in some doubt; see the notes after the results.", "values": {"is_altermagnet": true, "largest_spin_moment_within_a_sphere_μB": 0.93, "wave_type": "d", "mean_splitting_in_the_top_1_eV_of_filled_states_eV": 0.011, "mean_splitting_in_the_bottom_1_eV_of_empty_states_eV": 0.019, "largest_splitting_in_those_filled_states_eV": 0.051, "is_clearly_below_other_sorts_of_order": false, "best_other_order_less_best_altermagnet_meV_per_magnetic_atom": 0.1}, "structure": {"cell": {"a": 13.583, "b": 5.312, "c": 14.655, "beta": 93.75}, "sites": [["Ba", "8f", 0.1909, 0.4502, 0.1222], ["Ca", "4e", 0, 0.927, 0.25], ["Cu", "4a", 0, 0, 0], ["Ni", "8f", 0.1217, 0.4886, 0.3773], ["F", "8f", 0.0042, 0.4374, 0.6571], ["F", "8f", 0.0599, 0.0593, 0.1183], ["F", "8f", 0.0848, 0.2881, 0.4848], ["F", "8f", 0.1243, 0.2184, 0.2996], ["F", "8f", 0.1296, 0.2333, 0.9516], ["F", "8f", 0.1596, 0.2842, 0.7747], ["F", "8f", 0.2484, 0.4343, 0.412]], "relaxed_in": "r²SCAN+U (U = 3 eV on Cu and 2.4 eV on Ni)", "starting_structure": "a calculated one from the Alexandria database"}, "ground_state": {"method": "r²SCAN+U", "program": "dft", "energy_above_hull_meV_per_atom": 0, "magnetic_order": "antiferromagnetic", "kind_of_order_is_decided_in_this_method": false}, "notes_on_the_results": {"notes": ["In the calculated order, spins are opposed in all of the Cu–Ni pairs at 3.62 Å and in all at 3.71 Å. The real crystal's pattern can be another.", "It is an altermagnet, of d-wave type. No translation or inversion takes one spin's atoms to the other's, but a twofold rotation does. So the two spins' bands are split, with a sign that changes across two surfaces through Γ. Of the orders that were searched, the best that isn't an altermagnet lies within 0.5 meV per Cu or Ni atom of it, which is too close to rank. The two oppose about the same shares of the near pairs of spins, so a list of orders by those shares may show them as one. An order that alternates from cell to cell is no altermagnet. For each of the 5 distinct ways to double the cell, the one that is most like this order was also run, with no atom moved from this order's own relaxed structure. The lowest of those, which alternates across the (001) planes, lies within 0.5 meV per Cu or Ni atom of it, which is too close to rank. The energy that is given for the best other order counts the lowest of the doubled cells too.", "The splittings leave out spin–orbit coupling, and are between each band and the same band of the other spin at its k-point. A mean splitting is over a mesh of 251 k-points that is skewed to keep off the planes where symmetry allows no splitting. The largest splitting found in the top 1 eV of the filled states is 0.051 eV, between −0.62 and −0.57 eV from the valence top, at the zone-boundary point k = (0.5, 0.5, 0). Bands are paired in order of energy, which understates a splitting where they cross. Here k is in the reciprocal axes of the conventional cell.", "The remaining notes are on the crystal's structure and ground state.", "The crystal's relaxation began in space group P1 with 40 atoms in the primitive cell, and ended within 0.03 Å of the higher symmetry of space group C2/c.", "The magnetic order is undecided, since the lowest states are too close to rank with confidence."]}, "run_times": {"this_property": ["r²SCAN+U single point with band energies (40 atoms, 80 k-points, bands at 125 k-points, spin-polarised): 7.7 min on 16 vCPUs (Intel Xeon).", "r²SCAN+U single point, 6 runs (spin-polarised): from 2.3 min (40 atoms, 48 k-points) to 4.8 min (80 atoms, 24 k-points) on 16 vCPUs (Intel Xeon), summing to 22 min.", "Together these used 8.0 vCPU-hours."]}}